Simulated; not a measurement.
{"formula": "Cs3Ca2At2Br5", "space_group": "I4/mmm", "property": "electric field gradients and quadrupole couplings", "method": {"name": "r²SCAN+rVV10", "program": "dft", "known_error": "In our tests on 74 crystals, 83 quadrupole couplings of various elements lay typically 10% from the measured ones, and within 25% four times in five, though small ones can be far off."}, "notes": ["The gradients are for atoms at rest. Vzz is the tensor's principal value of largest size. A coupling is the size of eQVzz/h, for the isotope's tabulated quadrupole moment Q (Stone, IAEA, INDC(NDS)-0833, 2021). A site's number counts its element's sites in the structure's order.", "Spin–orbit coupling is left out, which can move the gradients at and beside At. In our tests it moved some heavy elements' by next to nothing, and Bi's in Bi₂Se₃ by over half.", "We haven't compared a gradient at At with measurement, so the known error doesn't cover it.", "The remaining notes are on the crystal's structure and ground state.", "Nearly all the compounds of At from which the hull is built are copies of like elements' compounds, so a missing competing phase is likelier than usual.", "Spin–orbit coupling, left out unless a result names it, is strong in At. In our r²SCAN tests it raised four astatides' formation energies by 0.2 eV per At atom, lowered KAtF₄'s by as much, and narrowed the astatides' gaps by up to 0.9 eV.", "The gap in r²SCAN+rVV10 is typically 20 to 30% too narrow, by our tests.", "With spin–orbit coupling a gap in r²SCAN+rVV10 is usually too narrow, so it needn't be nearer the real one than the gap without."], "values": {"sites": {"Cs1": {"Vzz_1e21_V_per_m2": 0.62, "asymmetry": 0.0, "isotope": "133Cs", "quadrupole_coupling_size_MHz": 0.051, "highest_NQR_line_MHz": 0.011}, "Cs2": {"Vzz_1e21_V_per_m2": 0.111, "asymmetry": 0.0, "isotope": "133Cs", "quadrupole_coupling_size_MHz": 0.0092, "highest_NQR_line_MHz": 0.002}, "Ca": {"Vzz_1e21_V_per_m2": 0.19, "asymmetry": 0.0, "isotope": "43Ca", "quadrupole_coupling_size_MHz": 0.187, "highest_NQR_line_MHz": 0.04}, "At": {"Vzz_1e21_V_per_m2": 14.7, "asymmetry": 0.0}, "Br1": {"Vzz_1e21_V_per_m2": 8.49, "asymmetry": 0.0, "Vzz_axis": "along c (towards a neighbouring Ca)", "isotope": "79Br", "quadrupole_coupling_size_MHz": 63.4, "highest_NQR_line_MHz": 31.7}, "Br2": {"Vzz_1e21_V_per_m2": 7.81, "asymmetry": 0.19, "Vzz_axis": "at right angles to c (towards a neighbouring Ca)", "isotope": "79Br", "quadrupole_coupling_size_MHz": 58.3, "highest_NQR_line_MHz": 29.3}}}, "structure": {"cell": {"a": 5.669, "c": 30.47}, "sites": [["Cs", "2a", 0, 0, 0], ["Cs", "4e", 0, 0, 0.1741], ["Ca", "4e", 0, 0, 0.4064], ["At", "4e", 0, 0, 0.3018], ["Br", "2b", 0, 0, 0.5], ["Br", "8g", 0, 0.5, 0.0901]], "relaxed_in": "r²SCAN+rVV10", "starting_structure": "a guess, made by putting other elements into another crystal's structure, with its cell estimated from like compounds, by learned potentials and a fit to DFT's volumes"}, "ground_state": {"method": "r²SCAN+rVV10", "program": "dft", "energy_above_hull_meV_per_atom": 0, "magnetic_order": "none"}, "notes_on_the_results": {"notes": ["By Löwdin's projections, Br1's p orbital along the axis of Vzz holds 1.79 electrons, and the two across it 1.86 each on average; Br2's p orbital along the axis of Vzz holds 1.79 electrons, and the two across it 1.84 each on average. These counts move charge from anions to cations, so they compare only between sites with like neighbours, and to about 0.03 electron. In our tests an imbalance of under 0.2 electron followed the gradient poorly."]}, "run_times": {"this_property": ["r²SCAN+rVV10 single point with electric field gradients (12 atoms, 100 k-points): 40 s on 4 vCPUs (Intel Xeon).", "r²SCAN+rVV10 single point (12 atoms, 100 k-points): 50 s on 4 vCPUs (Intel Xeon).", "Together these used 6.0 vCPU-minutes."]}}